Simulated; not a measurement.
{"material": "amorphous Ti₀.₉Zr₀.₁O₂ on GaN", "family": "amorphous insulators on GaN and silicon carbide", "design": {"channel": "GaN", "host": "Ti", "guest": "Zr", "share": 0.1, "nitrogen": 0}, "what": "one periodic stack of amorphous Ti₀.₉Zr₀.₁O₂ and GaN(0001), with two interfaces", "formula": "Ga120Ti33Zr4H18N120O83", "method": "Quenched from the melt with the learned potential PET-MAD, and partly relaxed in r²SCAN with the channel's inner planes held. The barriers use this stack's line-up, HSE06 edges for the channel, and dielectric-dependent PBE0 edges for the vibrating glass. The channel is two mirrored halves, whose backs are capped with hydrogen and face each other across a gap.", "check_against_measurements": {"summary": "Barriers for holes were compared with 18 photoemission values from three groups, mostly of simple oxides on GaN. A change of insulator within one group's values was 0.63 eV off, against 1.03 eV for predicting no change, but among the metal oxides alone it was hardly better than predicting no change. Barriers for electrons failed the same check (1.6 eV off, no better than no change), and oxynitrides, the interface's own dipole and the other properties are unchecked.", "properties": {"barrier for holes": {"bar": "missed, with an error in a change of 0.63 eV, where 0.5 was allowed and predicting no change gives 1.03", "least_change_taken_as_resolved": "0.65 eV"}}, "failed": {"barrier for electrons": "an error in a change of 1.63 eV, against a bar of 0.50 and 1.60 for predicting no change"}}, "known_limit": "Against 12 measured cases on GaN and SiC, ten of this method's conduction edges were within about 0.8 eV, as often high as low. MgO's was about 3 eV too low, and that of an oxide of Al and Ti 1.5 eV too high. So a change in the barrier for electrons between insulators was no better than predicting none.", "caveats": ["By our own rule, a cell is partly crystallised if its cations' strongest Bragg peak is over half a perfect crystal's. Glassy ones have 0.15 to 0.4 of it, and some lie between.", "The hybrid's gaps of these glasses can miss those of real films by about 2 eV either way. Silica's is 9.9 eV against a measured 8.9 (Afanas'ev and Stesmans, 2000), and MgO's barriers on GaN are 2.3 eV for holes and 0.1 for electrons, against a measured 1.2 and 2.8 (Supardan and colleagues, 2019)."], "against_photoemission": "This very pair wasn't compared. In the check's TiO₂ on GaN, the insulator's conduction edge over the channel's valence edge is 0.53 eV above one group's measured value, and the barrier for holes is 0.34 eV above one group's measured value. This design may miss by another amount.", "quench_ps": 14.1, "partly_crystallised": false, "strongest_bragg_peak_of_the_cations": 0.429, "barriers_ev": {"electrons": 0.837, "holes": 0.845}, "r2scan_gap_at_one_k_point_ev": 2.351, "largest_force_left_ev_angstrom": 0.037, "structure_from_learned_potential": {"lattice_angstrom": [[9.567, 5.524, 0.0], [-9.567, 5.524, 0.0], [0.0, 0.0, 45.489]], "sites_fractional": [["Ga", 0.0023, 0.5042, 0.617], ["Ga", 0.1749, 0.8352, 0.6184], ["Ga", 0.9967, 0.9991, 0.619], ["Ga", 0.1646, 0.3304, 0.6177], ["Ga", 0.3345, 0.665, 0.6181], ["Ga", 0.3335, 0.1651, 0.6158], ["Ga", 0.498, 0.5011, 0.6135], ["Ga", 0.6658, 0.8364, 0.6144], ["Ga", 0.5048, 0.0055, 0.6125], ["Ga", 0.6671, 0.3373, 0.6163], ["Ga", 0.8301, 0.6687, 0.6183], ["Ga", 0.8352, 0.1698, 0.6167], ["N", 0.1704, 0.6693, 0.6031], ["N", 0.3333, 0.9988, 0.6014], ["N", 0.1646, 0.1636, 0.6035], ["N", 0.3279, 0.4972, 0.6024], ["N", 0.4969, 0.8321, 0.6021], ["N", 0.4984, 0.3326, 0.6019], ["N", 0.6673, 0.67, 0.6016], ["N", 0.8346, 0.0028, 0.602], ["N", 0.6731, 0.1752, 0.6015], ["N", 0.8357, 0.5053, 0.6034], ["N", 0.0036, 0.8336, 0.6058], ["N", 0.0011, 0.3365, 0.6034], ["Ga", 0.1676, 0.6675, 0.5602], ["Ga", 0.3323, 0.9992, 0.559], ["Ga", 0.166, 0.1661, 0.5603], ["Ga", 0.3316, 0.4995, 0.5596], ["Ga", 0.4989, 0.832, 0.5592], ["Ga", 0.4997, 0.3326, 0.5593], ["Ga", 0.6675, 0.6674, 0.5591], ["Ga", 0.8342, 0.0008, 0.5595], ["Ga", 0.6686, 0.1687, 0.559], ["Ga", 0.834, 0.5012, 0.5601], ["Ga", 0.0008, 0.8336, 0.561], ["Ga", 0.0003, 0.3339, 0.5601], ["N", 0.0, 0.5, 0.5456], ["N", 0.1667, 0.8333, 0.5456], ["N", 0.0, 0.0, 0.5456], ["N", 0.1667, 0.3333, 0.5456], ["N", 0.3333, 0.6667, 0.5456], ["N", 0.3333, 0.1667, 0.5456], ["N", 0.5, 0.5, 0.5456], ["N", 0.6667, 0.8333, 0.5456], ["N", 0.5, 0.0, 0.5456], ["N", 0.6667, 0.3333, 0.5456], ["N", 0.8333, 0.6667, 0.5456], ["N", 0.8333, 0.1667, 0.5456], ["Ga", 0.0, 0.5, 0.5026], ["Ga", 0.1667, 0.8333, 0.5026], ["Ga", 0.0, 0.0, 0.5026], ["Ga", 0.1667, 0.3333, 0.5026], ["Ga", 0.3333, 0.6667, 0.5026], ["Ga", 0.3333, 0.1667, 0.5026], ["Ga", 0.5, 0.5, 0.5026], ["Ga", 0.6667, 0.8333, 0.5026], ["Ga", 0.5, 0.0, 0.5026], ["Ga", 0.6667, 0.3333, 0.5026], ["Ga", 0.8333, 0.6667, 0.5026], ["Ga", 0.8333, 0.1667, 0.5026], ["N", 0.1667, 0.6667, 0.4885], ["N", 0.3333, 1.0, 0.4885], ["N", 0.1667, 0.1667, 0.4885], ["N", 0.3333, 0.5, 0.4885], ["N", 0.5, 0.8333, 0.4885], ["N", 0.5, 0.3333, 0.4885], ["N", 0.6667, 0.6667, 0.4885], ["N", 0.8333, 1.0, 0.4885], ["N", 0.6667, 0.1667, 0.4885], ["N", 0.8333, 0.5, 0.4885], ["N", 0.0, 0.8333, 0.4885], ["N", 1.0, 0.3333, 0.4885], ["Ga", 0.1667, 0.6667, 0.4455], ["Ga", 0.3333, 1.0, 0.4455], ["Ga", 0.1667, 0.1667, 0.4455], ["Ga", 0.3333, 0.5, 0.4455], ["Ga", 0.5, 0.8333, 0.4455], ["Ga", 0.5, 0.3333, 0.4455], ["Ga", 0.6667, 0.6667, 0.4455], ["Ga", 0.8333, 1.0, 0.4455], ["Ga", 0.6667, 0.1667, 0.4455], ["Ga", 0.8333, 0.5, 0.4455], ["Ga", 0.0, 0.8333, 0.4455], ["Ga", 1.0, 0.3333, 0.4455], ["N", 0.0, 0.5, 0.4314], ["N", 0.1667, 0.8333, 0.4314], ["N", 0.0, 0.0, 0.4314], ["N", 0.1667, 0.3333, 0.4314], ["N", 0.3333, 0.6667, 0.4314], ["N", 0.3333, 0.1667, 0.4314], ["N", 0.5, 0.5, 0.4314], ["N", 0.6667, 0.8333, 0.4314], ["N", 0.5, 0.0, 0.4314], ["N", 0.6667, 0.3333, 0.4314], ["N", 0.8333, 0.6667, 0.4314], ["N", 0.8333, 0.1667, 0.4314], ["Ga", 0.0, 0.5, 0.3884], ["Ga", 0.1667, 0.8333, 0.3884], ["Ga", 0.0, 0.0, 0.3884], ["Ga", 0.1667, 0.3333, 0.3884], ["Ga", 0.3333, 0.6667, 0.3884], ["Ga", 0.3333, 0.1667, 0.3884], ["Ga", 0.5, 0.5, 0.3884], ["Ga", 0.6667, 0.8333, 0.3884], ["Ga", 0.5, 0.0, 0.3884], ["Ga", 0.6667, 0.3333, 0.3884], ["Ga", 0.8333, 0.6667, 0.3884], ["Ga", 0.8333, 0.1667, 0.3884], ["N", 0.1667, 0.6667, 0.3743], ["N", 0.3333, 1.0, 0.3743], ["N", 0.1667, 0.1667, 0.3743], ["N", 0.3333, 0.5, 0.3743], ["N", 0.5, 0.8333, 0.3743], ["N", 0.5, 0.3333, 0.3743], ["N", 0.6667, 0.6667, 0.3743], ["N", 0.8333, 1.0, 0.3743], ["N", 0.6667, 0.1667, 0.3743], ["N", 0.8333, 0.5, 0.3743], ["N", 0.0, 0.8333, 0.3743], ["N", 1.0, 0.3333, 0.3743], ["H", 0.3333, 1.0, 0.3519], ["H", 0.1667, 0.1667, 0.3519], ["H", 0.3333, 0.5, 0.3519], ["H", 0.5, 0.8333, 0.3519], ["H", 0.6667, 0.6667, 0.3519], ["H", 0.6667, 0.1667, 0.3519], ["H", 0.8333, 0.5, 0.3519], ["H", 0.0, 0.8333, 0.3519], ["H", 1.0, 0.3333, 0.3519], ["Ga", 0.9962, 0.4956, 0.9992], ["Ga", 0.1684, 0.8365, 0.0011], ["Ga", 0.0016, 0.9983, 0.9992], ["Ga", 0.1635, 0.328, 0.0001], ["Ga", 0.3294, 0.6642, 0.9983], ["Ga", 0.3361, 0.1676, 0.0014], ["Ga", 0.4973, 0.5009, 0.0027], ["Ga", 0.6663, 0.8328, 0.0015], ["Ga", 0.4987, 0.9989, 1.0], ["Ga", 0.6682, 0.3326, 0.9991], ["Ga", 0.8344, 0.6674, 1.0], ["Ga", 0.8327, 0.1642, 0.0001], ["N", 0.1631, 0.6644, 0.0128], ["N", 0.3353, 0.0003, 0.0151], ["N", 0.1678, 0.1638, 0.0143], ["N", 0.3251, 0.4972, 0.0146], ["N", 0.4963, 0.8306, 0.0141], ["N", 0.504, 0.3368, 0.0145], ["N", 0.669, 0.6678, 0.0148], ["N", 0.8349, 0.999, 0.014], ["N", 0.6665, 0.1648, 0.0141], ["N", 0.8321, 0.4995, 0.0136], ["N", 0.0008, 0.8337, 0.0147], ["N", 0.9981, 0.3305, 0.0143], ["Ga", 0.1663, 0.666, 0.0564], ["Ga", 0.3339, 0.0, 0.0574], ["Ga", 0.1667, 0.1661, 0.057], ["Ga", 0.3314, 0.4997, 0.0571], ["Ga", 0.499, 0.8328, 0.0569], ["Ga", 0.5012, 0.3338, 0.0572], ["Ga", 0.6678, 0.6672, 0.0574], ["Ga", 0.8341, 0.0002, 0.0569], ["Ga", 0.6667, 0.1664, 0.0568], ["Ga", 0.8331, 0.4998, 0.0566], ["Ga", 0.0001, 0.8337, 0.0571], ["Ga", 0.9999, 0.333, 0.0569], ["N", 0.0, 0.5, 0.0712], ["N", 0.1667, 0.8333, 0.0712], ["N", 0.0, 0.0, 0.0712], ["N", 0.1667, 0.3333, 0.0712], ["N", 0.3333, 0.6667, 0.0712], ["N", 0.3333, 0.1667, 0.0712], ["N", 0.5, 0.5, 0.0712], ["N", 0.6667, 0.8333, 0.0712], ["N", 0.5, 0.0, 0.0712], ["N", 0.6667, 0.3333, 0.0712], ["N", 0.8333, 0.6667, 0.0712], ["N", 0.8333, 0.1667, 0.0712], ["Ga", 0.0, 0.5, 0.1142], ["Ga", 0.1667, 0.8333, 0.1142], ["Ga", 0.0, 0.0, 0.1142], ["Ga", 0.1667, 0.3333, 0.1142], ["Ga", 0.3333, 0.6667, 0.1142], ["Ga", 0.3333, 0.1667, 0.1142], ["Ga", 0.5, 0.5, 0.1142], ["Ga", 0.6667, 0.8333, 0.1142], ["Ga", 0.5, 0.0, 0.1142], ["Ga", 0.6667, 0.3333, 0.1142], ["Ga", 0.8333, 0.6667, 0.1142], ["Ga", 0.8333, 0.1667, 0.1142], ["N", 0.1667, 0.6667, 0.1283], ["N", 0.3333, 1.0, 0.1283], ["N", 0.1667, 0.1667, 0.1283], ["N", 0.3333, 0.5, 0.1283], ["N", 0.5, 0.8333, 0.1283], ["N", 0.5, 0.3333, 0.1283], ["N", 0.6667, 0.6667, 0.1283], ["N", 0.8333, 1.0, 0.1283], ["N", 0.6667, 0.1667, 0.1283], ["N", 0.8333, 0.5, 0.1283], ["N", 0.0, 0.8333, 0.1283], ["N", 1.0, 0.3333, 0.1283], ["Ga", 0.1667, 0.6667, 0.1713], ["Ga", 0.3333, 1.0, 0.1713], ["Ga", 0.1667, 0.1667, 0.1713], ["Ga", 0.3333, 0.5, 0.1713], ["Ga", 0.5, 0.8333, 0.1713], ["Ga", 0.5, 0.3333, 0.1713], ["Ga", 0.6667, 0.6667, 0.1713], ["Ga", 0.8333, 1.0, 0.1713], ["Ga", 0.6667, 0.1667, 0.1713], ["Ga", 0.8333, 0.5, 0.1713], ["Ga", 0.0, 0.8333, 0.1713], ["Ga", 1.0, 0.3333, 0.1713], ["N", 0.0, 0.5, 0.1854], ["N", 0.1667, 0.8333, 0.1854], ["N", 0.0, 0.0, 0.1854], ["N", 0.1667, 0.3333, 0.1854], ["N", 0.3333, 0.6667, 0.1854], ["N", 0.3333, 0.1667, 0.1854], ["N", 0.5, 0.5, 0.1854], ["N", 0.6667, 0.8333, 0.1854], ["N", 0.5, 0.0, 0.1854], ["N", 0.6667, 0.3333, 0.1854], ["N", 0.8333, 0.6667, 0.1854], ["N", 0.8333, 0.1667, 0.1854], ["Ga", 0.0, 0.5, 0.2284], ["Ga", 0.1667, 0.8333, 0.2284], ["Ga", 0.0, 0.0, 0.2284], ["Ga", 0.1667, 0.3333, 0.2284], ["Ga", 0.3333, 0.6667, 0.2284], ["Ga", 0.3333, 0.1667, 0.2284], ["Ga", 0.5, 0.5, 0.2284], ["Ga", 0.6667, 0.8333, 0.2284], ["Ga", 0.5, 0.0, 0.2284], ["Ga", 0.6667, 0.3333, 0.2284], ["Ga", 0.8333, 0.6667, 0.2284], ["Ga", 0.8333, 0.1667, 0.2284], ["N", 0.1667, 0.6667, 0.2424], ["N", 0.3333, 1.0, 0.2424], ["N", 0.1667, 0.1667, 0.2424], ["N", 0.3333, 0.5, 0.2424], ["N", 0.5, 0.8333, 0.2424], ["N", 0.5, 0.3333, 0.2424], ["N", 0.6667, 0.6667, 0.2424], ["N", 0.8333, 1.0, 0.2424], ["N", 0.6667, 0.1667, 0.2424], ["N", 0.8333, 0.5, 0.2424], ["N", 0.0, 0.8333, 0.2424], ["N", 1.0, 0.3333, 0.2424], ["H", 0.3333, 1.0, 0.2649], ["H", 0.1667, 0.1667, 0.2649], ["H", 0.3333, 0.5, 0.2649], ["H", 0.5, 0.8333, 0.2649], ["H", 0.6667, 0.6667, 0.2649], ["H", 0.6667, 0.1667, 0.2649], ["H", 0.8333, 0.5, 0.2649], ["H", 0.0, 0.8333, 0.2649], ["H", 1.0, 0.3333, 0.2649], ["O", 0.9627, 0.056, 0.7643], ["Ti", 0.0237, 0.9828, 0.7383], ["O", 0.0399, 0.1536, 0.8498], ["O", 0.8274, 0.1445, 0.9586], ["O", 0.55, 0.9906, 0.8086], ["O", 0.3369, 0.2932, 0.8695], ["O", 0.5558, 0.8031, 0.8625], ["O", 0.495, 0.5146, 0.6534], ["O", 0.0282, 0.5376, 0.6572], ["O", 0.2236, 0.8638, 0.8051], ["O", 0.6679, 0.3807, 0.6558], ["O", 0.0933, 0.4805, 0.8731], ["O", 0.8559, 0.8931, 0.8562], ["Ti", 0.854, 0.3203, 0.9348], ["O", 0.4778, 0.3208, 0.7518], ["Ti", 0.7319, 0.9338, 0.871], ["O", 0.1923, 0.0236, 0.7549], ["O", 0.9567, 0.9889, 0.659], ["Ti", 0.0064, 0.1621, 0.6811], ["O", 0.3254, 0.6433, 0.659], ["O", 0.8436, 0.4079, 0.8991], ["Zr", 0.2995, 0.8271, 0.9282], ["O", 0.6346, 0.516, 0.8625], ["O", 0.3324, 0.6856, 0.957], ["Ti", 0.782, 0.8219, 0.6839], ["Ti", 0.1404, 0.4138, 0.7328], ["Ti", 0.2208, 0.0232, 0.7943], ["O", 0.2297, 0.5747, 0.7087], ["O", 0.0554, 0.6781, 0.7106], ["O", 0.3272, 0.682, 0.8263], ["O", 0.0046, 0.2806, 0.7119], ["Ti", 0.7127, 0.2323, 0.8744], ["Ti", 0.0391, 0.998, 0.8738], ["O", 0.7845, 0.6743, 0.6584], ["Ti", 0.9073, 0.654, 0.7314], ["O", 0.6435, 0.2204, 0.7746], ["O", 0.8603, 0.5042, 0.756], ["Ti", 0.7112, 0.0121, 0.7892], ["O", 0.1297, 0.1247, 0.7086], ["Ti", 0.6413, 0.4972, 0.6767], ["O", 0.1313, 0.2789, 0.9608], ["Ti", 0.6833, 0.3655, 0.7451], ["O", 0.4067, 0.1504, 0.8072], ["Ti", 0.3634, 0.8388, 0.7926], ["O", 0.1072, 0.1483, 0.9028], ["O", 0.6683, 0.2427, 0.7194], ["Zr", 0.0531, 0.201, 0.8049], ["Ti", 0.0094, 0.1525, 0.9366], ["O", 0.7305, 0.8612, 0.7976], ["Ti", 0.8773, 0.8315, 0.7971], ["O", 0.8134, 0.6618, 0.8117], ["Ti", 0.6516, 0.9888, 0.9345], ["O", 0.1733, 0.39, 0.8278], ["O", 0.349, 0.5174, 0.8793], ["Ti", 0.4345, 0.3419, 0.7904], ["O", 0.3833, 0.0984, 0.7112], ["O", 0.5165, 0.9601, 0.7016], ["O", 0.7297, 0.5227, 0.7142], ["O", 0.9813, 0.8732, 0.9041], ["Ti", 0.503, 0.6797, 0.9415], ["O", 0.931, 0.6138, 0.8581], ["O", 0.6773, 0.3066, 0.9587], ["O", 0.8338, 0.1619, 0.658], ["Ti", 0.7633, 0.521, 0.8374], ["Ti", 0.0059, 0.8189, 0.94], ["O", 0.8004, 0.9915, 0.7002], ["Ti", 0.0171, 0.578, 0.8869], ["O", 0.2052, 0.0122, 0.8631], ["O", 0.2689, 0.7455, 0.8862], ["O", 0.1393, 0.2936, 0.6582], ["O", 0.6662, 0.0045, 0.751], ["O", 0.5264, 0.1562, 0.8595], ["Ti", 0.2781, 0.5298, 0.7984], ["O", 0.6582, 0.8626, 0.655], ["O", 0.3841, 0.188, 0.9625], ["Zr", 0.3987, 0.5455, 0.6891], ["O", 0.4255, 0.5016, 0.7943], ["Ti", 0.3686, 0.6854, 0.8652], ["O", 0.5609, 0.6108, 0.9118], ["O", 0.5992, 0.677, 0.6988], ["O", 0.4987, 0.0063, 0.9588], ["O", 0.399, 0.9517, 0.7604], ["Zr", 0.1487, 0.3308, 0.8735], ["Ti", 0.5051, 0.1852, 0.9385], ["O", 0.9052, 0.8237, 0.7104], ["O", 0.3071, 0.6731, 0.7727], ["O", 0.127, 0.3879, 0.7734], ["Ti", 0.6745, 0.0111, 0.676], ["O", 0.503, 0.3039, 0.9076], ["Ti", 0.372, 0.1436, 0.8789], ["O", 0.3365, 0.1245, 0.655], ["O", 0.4821, 0.5463, 0.9653], ["O", 0.2908, 0.3949, 0.7248], ["O", 0.3655, 0.0316, 0.912], ["O", 0.966, 0.4495, 0.9598], ["Ti", 0.3812, 0.0166, 0.6751], ["O", 0.4557, 0.3684, 0.6948], ["O", 0.6463, 0.8398, 0.9609], ["O", 0.1799, 0.8669, 0.9607], ["Ti", 0.4941, 0.457, 0.888], ["O", 0.4993, 0.8421, 0.9175], ["O", 0.0476, 0.9804, 0.811], ["Ti", 0.16, 0.6551, 0.6804], ["O", 0.7568, 0.3391, 0.8387], ["O", 0.7818, 0.9794, 0.9101], ["Ti", 0.593, 0.2064, 0.813], ["O", 0.5351, 0.0419, 0.6523], ["O", 0.9992, 0.9881, 0.9581], ["Ti", 0.5472, 0.0559, 0.7369], ["O", 0.605, 0.3905, 0.8086], ["O", 0.2432, 0.2219, 0.7924], ["O", 0.8564, 0.1675, 0.8029], ["O", 0.8605, 0.6909, 0.96], ["O", 0.2294, 0.8381, 0.6605], ["O", 0.9796, 0.2795, 0.9133], ["O", 0.6657, 0.154, 0.9146], ["Ti", 0.3371, 0.2358, 0.7191], ["O", 0.7574, 0.1105, 0.8616], ["O", 0.9367, 0.7941, 0.7614], ["O", 0.0752, 0.7014, 0.9198]]}, "structure_after_r2scan": {"lattice_angstrom": [[9.567, 5.524, 0.0], [-9.567, 5.524, 0.0], [0.0, 0.0, 45.489]], "sites_fractional": [["Ga", 0.0008, 0.5032, 0.6169], ["Ga", 0.1743, 0.8343, 0.6188], ["Ga", 0.9991, 0.002, 0.6177], ["Ga", 0.1678, 0.3328, 0.6187], ["Ga", 0.3327, 0.6642, 0.6182], ["Ga", 0.3346, 0.1646, 0.6159], ["Ga", 0.497, 0.4999, 0.6135], ["Ga", 0.6649, 0.8353, 0.6148], ["Ga", 0.5035, 0.0038, 0.6125], ["Ga", 0.6657, 0.336, 0.6167], ["Ga", 0.8265, 0.6673, 0.6197], ["Ga", 0.8347, 0.1686, 0.6172], ["N", 0.1688, 0.6684, 0.603], ["N", 0.3322, 0.9975, 0.6012], ["N", 0.1676, 0.1671, 0.6034], ["N", 0.3282, 0.498, 0.6022], ["N", 0.4963, 0.8308, 0.6021], ["N", 0.4987, 0.3322, 0.6017], ["N", 0.6662, 0.6692, 0.6019], ["N", 0.8333, 0.0019, 0.602], ["N", 0.673, 0.1745, 0.6018], ["N", 0.8339, 0.5052, 0.6038], ["N", 0.0015, 0.8322, 0.6063], ["N", 0.002, 0.3355, 0.604], ["Ga", 0.1676, 0.6675, 0.5602], ["Ga", 0.3321, 0.9991, 0.5591], ["Ga", 0.1668, 0.1672, 0.5603], ["Ga", 0.3315, 0.4996, 0.5597], ["Ga", 0.4988, 0.8317, 0.5594], ["Ga", 0.4998, 0.3325, 0.5593], ["Ga", 0.6675, 0.6674, 0.5594], ["Ga", 0.8336, 0.0007, 0.5596], ["Ga", 0.6687, 0.1688, 0.5593], ["Ga", 0.8335, 0.5013, 0.5605], ["Ga", 0.0003, 0.8328, 0.5613], ["Ga", 0.0007, 0.3337, 0.5605], ["N", 0.0, 0.5, 0.5456], ["N", 0.1667, 0.8333, 0.5456], ["N", 0.0, 0.0, 0.5456], ["N", 0.1667, 0.3333, 0.5456], ["N", 0.3333, 0.6667, 0.5456], ["N", 0.3333, 0.1667, 0.5456], ["N", 0.5, 0.5, 0.5456], ["N", 0.6667, 0.8333, 0.5456], ["N", 0.5, 0.0, 0.5456], ["N", 0.6667, 0.3333, 0.5456], ["N", 0.8333, 0.6667, 0.5456], ["N", 0.8333, 0.1667, 0.5456], ["Ga", 0.0, 0.5, 0.5026], ["Ga", 0.1667, 0.8333, 0.5026], ["Ga", 0.0, 0.0, 0.5026], ["Ga", 0.1667, 0.3333, 0.5026], ["Ga", 0.3333, 0.6667, 0.5026], ["Ga", 0.3333, 0.1667, 0.5026], ["Ga", 0.5, 0.5, 0.5026], ["Ga", 0.6667, 0.8333, 0.5026], ["Ga", 0.5, 0.0, 0.5026], ["Ga", 0.6667, 0.3333, 0.5026], ["Ga", 0.8333, 0.6667, 0.5026], ["Ga", 0.8333, 0.1667, 0.5026], ["N", 0.1667, 0.6667, 0.4885], ["N", 0.3333, 1.0, 0.4885], ["N", 0.1667, 0.1667, 0.4885], ["N", 0.3333, 0.5, 0.4885], ["N", 0.5, 0.8333, 0.4885], ["N", 0.5, 0.3333, 0.4885], ["N", 0.6667, 0.6667, 0.4885], ["N", 0.8333, 1.0, 0.4885], ["N", 0.6667, 0.1667, 0.4885], ["N", 0.8333, 0.5, 0.4885], ["N", 0.0, 0.8333, 0.4885], ["N", 1.0, 0.3333, 0.4885], ["Ga", 0.1667, 0.6667, 0.4455], ["Ga", 0.3333, 1.0, 0.4455], ["Ga", 0.1667, 0.1667, 0.4455], ["Ga", 0.3333, 0.5, 0.4455], ["Ga", 0.5, 0.8333, 0.4455], ["Ga", 0.5, 0.3333, 0.4455], ["Ga", 0.6667, 0.6667, 0.4455], ["Ga", 0.8333, 1.0, 0.4455], ["Ga", 0.6667, 0.1667, 0.4455], ["Ga", 0.8333, 0.5, 0.4455], ["Ga", 0.0, 0.8333, 0.4455], ["Ga", 1.0, 0.3333, 0.4455], ["N", 0.0, 0.5, 0.4314], ["N", 0.1667, 0.8333, 0.4314], ["N", 0.0, 0.0, 0.4314], ["N", 0.1667, 0.3333, 0.4314], ["N", 0.3333, 0.6667, 0.4314], ["N", 0.3333, 0.1667, 0.4314], ["N", 0.5, 0.5, 0.4314], ["N", 0.6667, 0.8333, 0.4314], ["N", 0.5, 0.0, 0.4314], ["N", 0.6667, 0.3333, 0.4314], ["N", 0.8333, 0.6667, 0.4314], ["N", 0.8333, 0.1667, 0.4314], ["Ga", 0.0, 0.5, 0.3884], ["Ga", 0.1667, 0.8333, 0.3884], ["Ga", 0.0, 0.0, 0.3884], ["Ga", 0.1667, 0.3333, 0.3884], ["Ga", 0.3333, 0.6667, 0.3884], ["Ga", 0.3333, 0.1667, 0.3884], ["Ga", 0.5, 0.5, 0.3884], ["Ga", 0.6667, 0.8333, 0.3884], ["Ga", 0.5, 0.0, 0.3884], ["Ga", 0.6667, 0.3333, 0.3884], ["Ga", 0.8333, 0.6667, 0.3884], ["Ga", 0.8333, 0.1667, 0.3884], ["N", 0.1667, 0.6667, 0.3743], ["N", 0.3333, 1.0, 0.3743], ["N", 0.1667, 0.1667, 0.3743], ["N", 0.3333, 0.5, 0.3743], ["N", 0.5, 0.8333, 0.3743], ["N", 0.5, 0.3333, 0.3743], ["N", 0.6667, 0.6667, 0.3743], ["N", 0.8333, 1.0, 0.3743], ["N", 0.6667, 0.1667, 0.3743], ["N", 0.8333, 0.5, 0.3743], ["N", 0.0, 0.8333, 0.3743], ["N", 1.0, 0.3333, 0.3743], ["H", 0.3333, 1.0, 0.3519], ["H", 0.1667, 0.1667, 0.3519], ["H", 0.3333, 0.5, 0.3519], ["H", 0.5, 0.8333, 0.3519], ["H", 0.6667, 0.6667, 0.3519], ["H", 0.6667, 0.1667, 0.3519], ["H", 0.8333, 0.5, 0.3519], ["H", 0.0, 0.8333, 0.3519], ["H", 1.0, 0.3333, 0.3519], ["Ga", 0.9969, 0.4957, 0.9989], ["Ga", 0.1689, 0.8364, 0.0007], ["Ga", 0.0024, 0.9981, 0.9992], ["Ga", 0.1632, 0.3273, 0.9998], ["Ga", 0.3313, 0.6656, 0.9976], ["Ga", 0.3371, 0.1681, 0.0015], ["Ga", 0.4979, 0.5012, 0.0017], ["Ga", 0.6671, 0.833, 0.0019], ["Ga", 0.499, 0.9989, 0.9999], ["Ga", 0.6687, 0.3328, 0.9992], ["Ga", 0.8353, 0.6671, 0.9997], ["Ga", 0.8336, 0.1651, 0.0008], ["N", 0.1647, 0.6647, 0.0124], ["N", 0.3356, 0.0003, 0.0149], ["N", 0.1683, 0.1638, 0.0143], ["N", 0.3263, 0.4979, 0.0138], ["N", 0.4969, 0.8308, 0.014], ["N", 0.5049, 0.3377, 0.0144], ["N", 0.6694, 0.6674, 0.0144], ["N", 0.8361, 0.9996, 0.0141], ["N", 0.6666, 0.1648, 0.0141], ["N", 0.8333, 0.4996, 0.0136], ["N", 0.0014, 0.8333, 0.0145], ["N", 0.9991, 0.3315, 0.0143], ["Ga", 0.1665, 0.666, 0.0562], ["Ga", 0.3338, 1.0, 0.0574], ["Ga", 0.1666, 0.1661, 0.057], ["Ga", 0.3315, 0.4999, 0.0567], ["Ga", 0.4988, 0.8329, 0.0568], ["Ga", 0.5013, 0.3342, 0.0571], ["Ga", 0.6677, 0.6669, 0.0572], ["Ga", 0.8343, 0.0003, 0.057], ["Ga", 0.6665, 0.1664, 0.0569], ["Ga", 0.8333, 0.5, 0.0566], ["Ga", 0.0001, 0.8336, 0.057], ["Ga", 0.0001, 0.3334, 0.0569], ["N", 0.0, 0.5, 0.0712], ["N", 0.1667, 0.8333, 0.0712], ["N", 0.0, 0.0, 0.0712], ["N", 0.1667, 0.3333, 0.0712], ["N", 0.3333, 0.6667, 0.0712], ["N", 0.3333, 0.1667, 0.0712], ["N", 0.5, 0.5, 0.0712], ["N", 0.6667, 0.8333, 0.0712], ["N", 0.5, 0.0, 0.0712], ["N", 0.6667, 0.3333, 0.0712], ["N", 0.8333, 0.6667, 0.0712], ["N", 0.8333, 0.1667, 0.0712], ["Ga", 0.0, 0.5, 0.1142], ["Ga", 0.1667, 0.8333, 0.1142], ["Ga", 0.0, 0.0, 0.1142], ["Ga", 0.1667, 0.3333, 0.1142], ["Ga", 0.3333, 0.6667, 0.1142], ["Ga", 0.3333, 0.1667, 0.1142], ["Ga", 0.5, 0.5, 0.1142], ["Ga", 0.6667, 0.8333, 0.1142], ["Ga", 0.5, 0.0, 0.1142], ["Ga", 0.6667, 0.3333, 0.1142], ["Ga", 0.8333, 0.6667, 0.1142], ["Ga", 0.8333, 0.1667, 0.1142], ["N", 0.1667, 0.6667, 0.1283], ["N", 0.3333, 1.0, 0.1283], ["N", 0.1667, 0.1667, 0.1283], ["N", 0.3333, 0.5, 0.1283], ["N", 0.5, 0.8333, 0.1283], ["N", 0.5, 0.3333, 0.1283], ["N", 0.6667, 0.6667, 0.1283], ["N", 0.8333, 1.0, 0.1283], ["N", 0.6667, 0.1667, 0.1283], ["N", 0.8333, 0.5, 0.1283], ["N", 0.0, 0.8333, 0.1283], ["N", 1.0, 0.3333, 0.1283], ["Ga", 0.1667, 0.6667, 0.1713], ["Ga", 0.3333, 1.0, 0.1713], ["Ga", 0.1667, 0.1667, 0.1713], ["Ga", 0.3333, 0.5, 0.1713], ["Ga", 0.5, 0.8333, 0.1713], ["Ga", 0.5, 0.3333, 0.1713], ["Ga", 0.6667, 0.6667, 0.1713], ["Ga", 0.8333, 1.0, 0.1713], ["Ga", 0.6667, 0.1667, 0.1713], ["Ga", 0.8333, 0.5, 0.1713], ["Ga", 0.0, 0.8333, 0.1713], ["Ga", 1.0, 0.3333, 0.1713], ["N", 0.0, 0.5, 0.1854], ["N", 0.1667, 0.8333, 0.1854], ["N", 0.0, 0.0, 0.1854], ["N", 0.1667, 0.3333, 0.1854], ["N", 0.3333, 0.6667, 0.1854], ["N", 0.3333, 0.1667, 0.1854], ["N", 0.5, 0.5, 0.1854], ["N", 0.6667, 0.8333, 0.1854], ["N", 0.5, 0.0, 0.1854], ["N", 0.6667, 0.3333, 0.1854], ["N", 0.8333, 0.6667, 0.1854], ["N", 0.8333, 0.1667, 0.1854], ["Ga", 0.0, 0.5, 0.2284], ["Ga", 0.1667, 0.8333, 0.2284], ["Ga", 0.0, 0.0, 0.2284], ["Ga", 0.1667, 0.3333, 0.2284], ["Ga", 0.3333, 0.6667, 0.2284], ["Ga", 0.3333, 0.1667, 0.2284], ["Ga", 0.5, 0.5, 0.2284], ["Ga", 0.6667, 0.8333, 0.2284], ["Ga", 0.5, 0.0, 0.2284], ["Ga", 0.6667, 0.3333, 0.2284], ["Ga", 0.8333, 0.6667, 0.2284], ["Ga", 0.8333, 0.1667, 0.2284], ["N", 0.1667, 0.6667, 0.2424], ["N", 0.3333, 1.0, 0.2424], ["N", 0.1667, 0.1667, 0.2424], ["N", 0.3333, 0.5, 0.2424], ["N", 0.5, 0.8333, 0.2424], ["N", 0.5, 0.3333, 0.2424], ["N", 0.6667, 0.6667, 0.2424], ["N", 0.8333, 1.0, 0.2424], ["N", 0.6667, 0.1667, 0.2424], ["N", 0.8333, 0.5, 0.2424], ["N", 0.0, 0.8333, 0.2424], ["N", 1.0, 0.3333, 0.2424], ["H", 0.3333, 1.0, 0.2649], ["H", 0.1667, 0.1667, 0.2649], ["H", 0.3333, 0.5, 0.2649], ["H", 0.5, 0.8333, 0.2649], ["H", 0.6667, 0.6667, 0.2649], ["H", 0.6667, 0.1667, 0.2649], ["H", 0.8333, 0.5, 0.2649], ["H", 0.0, 0.8333, 0.2649], ["H", 1.0, 0.3333, 0.2649], ["O", 0.9547, 0.0476, 0.7639], ["Ti", 0.011, 0.9738, 0.7379], ["O", 0.0332, 0.1546, 0.8517], ["O", 0.8286, 0.1486, 0.9593], ["O", 0.535, 0.982, 0.8087], ["O", 0.3336, 0.2935, 0.8703], ["O", 0.5406, 0.7756, 0.8609], ["O", 0.4824, 0.4984, 0.6532], ["O", 0.0199, 0.5339, 0.6569], ["O", 0.2084, 0.8591, 0.8032], ["O", 0.659, 0.3705, 0.6562], ["O", 0.1123, 0.5037, 0.8753], ["O", 0.8385, 0.8927, 0.8586], ["Ti", 0.8529, 0.3196, 0.9352], ["O", 0.4643, 0.3131, 0.7526], ["Ti", 0.7055, 0.9103, 0.8758], ["O", 0.1893, 0.0311, 0.7543], ["O", 0.9811, 0.0181, 0.6571], ["Ti", 0.0148, 0.1666, 0.6803], ["O", 0.3147, 0.6349, 0.6587], ["O", 0.8377, 0.4006, 0.8989], ["Zr", 0.3079, 0.8324, 0.928], ["O", 0.6267, 0.5061, 0.8615], ["O", 0.3407, 0.6904, 0.956], ["Ti", 0.743, 0.7906, 0.6866], ["Ti", 0.1243, 0.4021, 0.7342], ["Ti", 0.207, 0.021, 0.7942], ["O", 0.2101, 0.5565, 0.7078], ["O", 0.0437, 0.6721, 0.7099], ["O", 0.3147, 0.6786, 0.8255], ["O", 0.9926, 0.269, 0.7129], ["Ti", 0.6961, 0.2166, 0.8748], ["Ti", 0.0269, 0.9965, 0.8744], ["O", 0.7672, 0.6642, 0.6594], ["Ti", 0.8965, 0.6484, 0.7311], ["O", 0.6281, 0.2081, 0.7742], ["O", 0.8488, 0.4995, 0.7562], ["Ti", 0.696, 0.9958, 0.791], ["O", 0.121, 0.1157, 0.7081], ["Ti", 0.6211, 0.4781, 0.6777], ["O", 0.1256, 0.2741, 0.9609], ["Ti", 0.6712, 0.3616, 0.746], ["O", 0.3941, 0.1437, 0.8072], ["Ti", 0.3453, 0.8271, 0.7919], ["O", 0.1069, 0.1461, 0.9037], ["O", 0.6605, 0.2424, 0.72], ["Zr", 0.0423, 0.1979, 0.807], ["Ti", 0.0045, 0.147, 0.9366], ["O", 0.7178, 0.8445, 0.7962], ["Ti", 0.8697, 0.8239, 0.7967], ["O", 0.8073, 0.655, 0.8114], ["Ti", 0.6591, 0.9918, 0.9361], ["O", 0.1634, 0.3888, 0.8298], ["O", 0.3443, 0.5119, 0.8835], ["Ti", 0.4233, 0.3378, 0.7912], ["O", 0.3727, 0.089, 0.7111], ["O", 0.5234, 0.9693, 0.7019], ["O", 0.7157, 0.5163, 0.7148], ["O", 0.9744, 0.8681, 0.9041], ["Ti", 0.5096, 0.6803, 0.9407], ["O", 0.9218, 0.6008, 0.8569], ["O", 0.6785, 0.3073, 0.9589], ["O", 0.8368, 0.1622, 0.6585], ["Ti", 0.7546, 0.5097, 0.8365], ["Ti", 0.0063, 0.8174, 0.9398], ["O", 0.7902, 0.9767, 0.7003], ["Ti", 0.0023, 0.569, 0.8876], ["O", 0.1951, 0.0124, 0.8635], ["O", 0.2991, 0.7736, 0.8858], ["O", 0.1612, 0.3177, 0.6605], ["O", 0.6671, 0.0013, 0.752], ["O", 0.5126, 0.1484, 0.8598], ["Ti", 0.2627, 0.5231, 0.7991], ["O", 0.6585, 0.8567, 0.6553], ["O", 0.3839, 0.188, 0.9627], ["Zr", 0.3636, 0.5118, 0.6874], ["O", 0.4109, 0.4954, 0.7943], ["Ti", 0.3519, 0.6725, 0.8651], ["O", 0.5755, 0.6222, 0.9104], ["O", 0.5714, 0.6549, 0.6993], ["O", 0.4987, 0.004, 0.9586], ["O", 0.3929, 0.9388, 0.759], ["Zr", 0.1448, 0.3319, 0.8761], ["Ti", 0.5055, 0.1876, 0.9386], ["O", 0.885, 0.8099, 0.7112], ["O", 0.2825, 0.6598, 0.7722], ["O", 0.11, 0.3762, 0.7752], ["Ti", 0.678, 0.0111, 0.6767], ["O", 0.5043, 0.3064, 0.9081], ["Ti", 0.3607, 0.1405, 0.8795], ["O", 0.3418, 0.1224, 0.6546], ["O", 0.4854, 0.542, 0.9636], ["O", 0.2715, 0.3793, 0.7257], ["O", 0.3641, 0.0341, 0.9127], ["O", 0.9673, 0.4525, 0.9593], ["Ti", 0.3819, 0.0123, 0.6753], ["O", 0.4382, 0.3538, 0.6955], ["O", 0.6493, 0.8386, 0.9614], ["O", 0.1788, 0.8605, 0.9602], ["Ti", 0.4937, 0.4575, 0.8887], ["O", 0.5199, 0.849, 0.9161], ["O", 0.0336, 0.9753, 0.8121], ["Ti", 0.151, 0.6484, 0.6805], ["O", 0.7435, 0.3237, 0.8386], ["O", 0.7964, 0.9919, 0.9127], ["Ti", 0.5791, 0.1949, 0.8131], ["O", 0.5323, 0.0306, 0.6519], ["O", 0.9986, 0.9843, 0.9582], ["Ti", 0.5492, 0.0548, 0.7389], ["O", 0.5978, 0.3835, 0.8073], ["O", 0.2309, 0.2172, 0.794], ["O", 0.842, 0.1504, 0.8046], ["O", 0.8625, 0.6867, 0.9595], ["O", 0.2275, 0.8346, 0.6604], ["O", 0.9823, 0.2819, 0.913], ["O", 0.6641, 0.1539, 0.9155], ["Ti", 0.3208, 0.2176, 0.7209], ["O", 0.7263, 0.0827, 0.8633], ["O", 0.9394, 0.7916, 0.7616], ["O", 0.0812, 0.7057, 0.9171]]}, "definitions": "The barrier for holes is the channel's valence edge less the insulator's, and that for electrons is the insulator's conduction edge less the channel's. By our own rule, the glass's valence edge passes over one filled level for every 20 anions, which in oxides usually puts it 0.2 to 0.7 eV under the highest, and with nitrogen can put it further. Its conduction edge passes over up to as many empty levels that are spread over fewer than ten atoms.", "run_times": ["r²SCAN and HSE06 on the channel's crystal (4 atoms): 11 s on 16 vCPUs (Intel Xeon).", "melt, quench and vibrations of the glass with PET-MAD, 6 runs (102 atoms): 1,871 to 3,181 s each on 4 vCPUs (AMD EPYC).", "r²SCAN relaxation of the glass in the DFT code, 6 runs (102 atoms): 281 to 571 s each on 16 vCPUs (AMD EPYC, Intel Xeon).", "levels of the glass in the DFT code, once with HSE06 and twice with dielectric-dependent PBE0, 6 runs (102 atoms): 290 to 470 s each on 16 vCPUs (AMD EPYC, Intel Xeon).", "melt and quench of the insulator on the channel with PET-MAD, 10 runs (288 atoms): 805 to 1,889 s each on 16 vCPUs (AMD EPYC, Intel Xeon).", "r²SCAN relaxation of the stack in the DFT code, 10 runs (378 atoms): 375 to 656 s each on 16 vCPUs (AMD EPYC, Intel Xeon)."]}